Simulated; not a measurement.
{"material": "LaRu₂ on AlGaN₂(10-10)", "family": "contacts to nitride semiconductors", "design": {"semiconductor": "AlGaN2", "face": "(10-10)", "contact": "LaRu2"}, "name": "LaRu₂ on AlGaN₂(10-10)", "semiconductor": "AlGaN2", "semiconductor_face": "(10-10)", "contact": "LaRu2", "contact_structure": "relaxed from COD 1523459", "contact_space_group": "Fd-3m", "spin": "none, so any magnetic order is left out", "terminating_element": null, "segregated_element": null, "method": "Periodic cells of alternating semiconductor and contact, each with two interfaces and its own orientation of the contact, which takes the strain. The learned potential PET-MAD chose each cell's endings and arrangement. Our DFT code then relaxed all but the semiconductor's middle in r²SCAN (PAW, 480 eV). A barrier joins r²SCAN's Fermi level to the bulk's HSE06 band edges through the electrostatic potential in that middle, with spin–orbit coupling in the valence edge. It is the named face's, and the interface energy is the mean of that face's and the opposite one's. The interface energy is against the bulk semiconductor and the strained contact, whose strain energy is the learned potential's, at the chemical potentials given, which are in the middle of any range that is left free, and against the pure element for any added atoms. That with no reservoir has each cell at the potentials that favour it least, of those that the two crystals allow with the difference between the two mixed elements held as given. A relaxation has settled once its forces are under 0.12 eV/Å and the next step promises under 0.03 eV, or once they are under 0.35 eV/Å and two steps have gained under 0.03 eV.", "check_against_measurements": {"summary": "This method failed its comparison with measurements on such contacts. Against published electron barriers of 13 contacts on GaN and AlN, it was 1.16 eV off (root mean square), though studies of n-type and p-type layers differ by more than that among themselves. Within one study, the difference between two contacts was 1.00 eV off, which is worse than the 0.42 eV of predicting none. AlGaN₂, BN, most compounds and interface energies are unchecked. That comparison came before the search was made to favour stoichiometric faces, and a rerun of most of its cases was still worse than predicting none. The calculated gaps of GaN and AlN are 3.15 and 5.61 eV, against a measured 3.43 (Liu et al., MRS Proceedings) and 6.02 (Physical Review B 82, 075208, 2010). So these values are this method's, and aren't known to be a real contact's.", "properties": {}}, "notes": ["with one cell, the barrier is that of the arrangement found, and another search could give a different one", "this face is nonpolar, but the ordered crystal's two sides differ, so the barrier is one side's, and is rough, as the potential's slope in the semiconductor's middle is followed in a straight line to the face", "every interface is clean and at 0 K; the search lets the outer 3 to 4 Å of each crystal mix, which for a reactive metal can take up most or all of the contact, as that may be only 11 Å thick", "the search is short and can miss the lowest arrangement, and the barriers have no image lowering or band bending", "the k-mesh is shifted to leave out the zone's centre, so states at a band's very edge aren't sampled; a negative barrier means that the Fermi level lies in the band, and its size is rough", "VASP supplied the band edges' small steps from the k-mesh to the true extrema, and the spin–orbit shift", "the two mixed elements' chemical potentials differ as the energies of formation of AlN and GaN do, or as nearly as the contact allows", "in choosing the cells, any more or less N than a stoichiometric face has was priced at whichever end of the semiconductor's range of chemical potentials favours it least", "AlGaN₂ is an ordered crystal, which stands for the alloy with equal parts"], "caution": "Some of these results are doubtful; see the notes after them.", "electron_barrier_eV": 2.02, "hole_barrier_eV": 2.16, "hse06_band_gap_eV": 4.18, "interface_energy_J_per_m2": 0.58, "interface_energy_with_no_reservoir_J_per_m2": 0.67, "values_are": "means over the cells", "cells_without_a_result": 0, "barrier_standard_error_eV": 0.27, "barrier_standard_error_is": "from the 0.27 eV by which such a contact's cells usually scatter", "chemical_potentials_against_the_elements_eV": {"Al": -2.6, "Ga": -0.65, "N": -0.65, "La": -0.15, "Ru": -0.08}, "cells": [{"contact_face": "(111)", "contact_strains_percent": [0.4, -6.1], "area_angstrom2": 48.1, "formula": "Al24Ga27La16N51Ru25", "electron_barrier_eV": 2.02, "hole_barrier_eV": 2.16, "interface_energy_J_per_m2": 0.58, "rough_electron_barrier_at_the_opposite_face_eV": 2.11, "k_mesh": [6, 4, 1], "largest_force_eV_per_angstrom": 0.093, "relaxation_settled": true, "thickest_mixed_layer_angstrom": 0.5, "contact_atoms": 41, "contact_atoms_over_3.6_angstrom_from_the_semiconductors": 30, "structure_from_the_learned_potential": {"lattice_angstrom": [[0.0, 5.098, 0.0], [-9.436, 0.0, 0.0], [1.463, -2.125, 40.9]], "species": ["Ru", "Ru", "Ru", "Ru", "Ru", "Ru", "Ru", "La", "Ru", "La", "La", "Ga", "La", "Ga", "N", "N", "Ga", "N", "Al", "N", "Al", "Al", "N", "N", "N", "N", "Ga", "N", "Ga", "Ga", "Al", "N", "Al", "N", "Al", "N", "Ga", "N", "Ga", "N", "Ga", "N", "Al", "N", "Al", "N", "Al", "N", "Ga", "N", "Ga", "N", "Ga", "N", "Al", "N", "Al", "N", "Al", "N", "Ga", "N", "Ga", "N", "Ga", "N", "Al", "N", "Al", "N", "Al", "N", "Ga", "N", "Ga", "N", "Ga", "N", "Al", "N", "Al", "N", "Al", "N", "Ga", "N", "Ga", "N", "Ga", "N", "Al", "Al", "Al", "N", "N", "N", "N", "N", "N", "Ga", "Ga", "Ga", "Al", "Al", "N", "Al", "N", "N", "N", "N", "N", "Ga", "Ga", "Ga", "La", "La", "Ru", "La", "La", "Ru", "Ru", "Ru", "Ru", "Ru", "Ru", "La", "La", "Ru", "Ru", "La", "La", "Ru", "Ru", "Ru", "Ru", "Ru", "Ru", "La", "La", "Ru", "Ru", "La", "La"], "cartesian_positions_angstrom": [[-1.305, 1.521, -15.622], [-7.915, 0.2, -15.525], [-1.247, 4.094, -15.584], [-5.782, 4.052, -15.199], [-5.769, 1.505, -15.2], [-3.335, 2.772, -15.134], [-0.12, 0.322, -13.742], [-8.432, 2.765, -13.588], [-4.792, 2.836, -13.136], [-3.15, 0.176, -12.927], [-6.351, 0.138, -11.967], [-9.402, 5.034, -11.329], [-1.97, 2.564, -10.747], [-5.025, 2.602, -10.595], [-1.659, 0.171, -10.499], [-4.621, 0.736, -10.498], [-7.912, 2.653, -10.419], [-7.97, 0.741, -10.294], [-4.686, 0.072, -8.73], [-4.705, 3.256, -8.762], [-1.582, 5.044, -8.61], [-7.868, 0.062, -8.563], [-7.866, 3.266, -8.601], [-1.579, 3.158, -8.567], [-3.151, 0.576, -7.727], [-6.257, 0.613, -7.734], [-6.265, 2.574, -7.737], [-0.024, 0.572, -7.687], [-3.178, 2.531, -7.707], [-0.004, 2.524, -7.689], [-6.279, 0.022, -5.91], [-6.283, 3.221, -5.923], [-3.149, 0.01, -5.904], [-3.159, 3.21, -5.912], [-9.44, 0.002, -5.881], [-9.432, 3.209, -5.893], [-7.864, 2.55, -4.994], [-7.864, 0.584, -4.994], [-4.718, 2.55, -4.994], [-4.718, 0.584, -4.994], [-1.573, 2.55, -4.994], [-1.573, 0.584, -4.994], [-4.718, 0.012, -3.178], [-4.718, 3.217, -3.178], [-1.573, 0.012, -3.178], [-1.573, 3.217, -3.178], [-7.864, 0.012, -3.178], [-7.864, 3.217, -3.178], [-6.291, 2.55, -2.27], [-6.291, 0.584, -2.27], [-3.145, 2.55, -2.27], [-3.145, 0.584, -2.27], [-9.436, 2.55, -2.27], [-9.436, 0.584, -2.27], [-3.145, 0.012, -0.454], [-3.145, 3.217, -0.454], [-9.436, 0.012, -0.454], [-9.436, 3.217, -0.454], [-6.291, 0.012, -0.454], [-6.291, 3.217, -0.454], [-4.718, 2.55, 0.454], [-4.718, 0.584, 0.454], [-1.573, 2.55, 0.454], [-1.573, 0.584, 0.454], [-7.864, 2.55, 0.454], [-7.864, 0.584, 0.454], [-1.573, 0.012, 2.27], [-1.573, 3.217, 2.27], [-7.864, 0.012, 2.27], [-7.864, 3.217, 2.27], [-4.718, 0.012, 2.27], [-4.718, 3.217, 2.27], [-3.145, 2.55, 3.178], [-3.145, 0.584, 3.178], [-9.436, 2.55, 3.178], [-9.436, 0.584, 3.178], [-6.291, 2.55, 3.178], [-6.291, 0.584, 3.178], [-9.436, 0.012, 4.994], [-9.436, 3.217, 4.994], [-6.291, 0.012, 4.994], [-6.291, 3.217, 4.994], [-3.145, 0.012, 4.994], [-3.145, 3.217, 4.994], [-1.577, 2.554, 5.903], [-1.575, 0.589, 5.902], [-7.862, 2.551, 5.896], [-7.868, 0.588, 5.898], [-4.715, 2.558, 5.909], [-4.713, 0.592, 5.893], [-4.708, 5.118, 7.685], [-1.568, 5.113, 7.703], [-7.876, 5.11, 7.701], [-7.86, 3.216, 7.719], [-1.586, 3.219, 7.736], [-4.707, 3.223, 7.755], [-6.277, 0.595, 8.554], [-3.143, 0.605, 8.612], [-0.017, 0.58, 8.617], [-9.432, 2.538, 8.609], [-6.298, 2.553, 8.642], [-3.142, 2.576, 8.68], [-6.259, 5.097, 10.31], [-3.149, 5.147, 10.384], [0.005, 3.209, 10.409], [-0.001, 5.094, 10.443], [-6.293, 3.211, 10.486], [-3.122, 3.236, 10.613], [-7.829, 0.6, 11.179], [-4.73, 0.534, 11.337], [-1.595, 0.571, 11.406], [-1.461, 2.519, 11.409], [-7.906, 2.557, 11.453], [-4.774, 2.502, 11.507], [-3.13, 4.528, 13.239], [-6.843, 5.136, 13.233], [-8.629, 3.002, 13.93], [-0.547, 0.936, 14.127], [-5.29, 2.707, 14.856], [-0.702, 3.355, 16.081], [-7.677, 1.799, 16.125], [-7.77, 4.384, 16.178], [-2.912, 4.464, 16.266], [-2.893, 1.807, 16.216], [-5.312, 0.389, 16.252], [-0.583, 0.727, 17.84], [-5.354, 3.075, 18.076], [-6.861, 0.598, 18.478], [-2.195, 3.148, 18.484], [-8.449, 3.222, 19.055], [-3.68, 0.537, 19.184], [-6.022, 4.469, 20.895], [-1.351, 1.908, 20.828], [-8.358, 0.63, 20.787], [-3.618, 3.126, 20.902], [-5.997, 1.886, 20.875], [-1.314, 4.459, 20.83], [-8.373, 3.181, 22.475], [-3.591, 0.628, 22.721], [-5.175, 3.201, 23.108], [-0.441, 0.649, 23.033], [-6.709, 0.647, 23.761], [-2.104, 3.178, 23.929]]}, "structure_relaxed_in_r2scan": {"lattice_angstrom": [[0.0, 5.098, 0.0], [-9.436, 0.0, 0.0], [1.554, -2.093, 40.992]], "species": ["Ru", "Ru", "Ru", "Ru", "Ru", "Ru", "Ru", "La", "Ru", "La", "La", "Ga", "La", "Ga", "N", "N", "Ga", "N", "Al", "N", "Al", "Al", "N", "N", "N", "N", "Ga", "N", "Ga", "Ga", "Al", "N", "Al", "N", "Al", "N", "Ga", "N", "Ga", "N", "Ga", "N", "Al", "N", "Al", "N", "Al", "N", "Ga", "N", "Ga", "N", "Ga", "N", "Al", "N", "Al", "N", "Al", "N", "Ga", "N", "Ga", "N", "Ga", "N", "Al", "N", "Al", "N", "Al", "N", "Ga", "N", "Ga", "N", "Ga", "N", "Al", "N", "Al", "N", "Al", "N", "Ga", "N", "Ga", "N", "Ga", "N", "Al", "Al", "Al", "N", "N", "N", "N", "N", "N", "Ga", "Ga", "Ga", "Al", "Al", "N", "Al", "N", "N", "N", "N", "N", "Ga", "Ga", "Ga", "La", "La", "Ru", "La", "La", "Ru", "Ru", "Ru", "Ru", "Ru", "Ru", "La", "La", "Ru", "Ru", "La", "La", "Ru", "Ru", "Ru", "Ru", "Ru", "Ru", "La", "La", "Ru", "Ru", "La", "La"], "cartesian_positions_angstrom": [[-1.217, 1.55, -15.493], [-7.989, 0.152, -15.488], [-1.188, 3.919, -15.505], [-5.742, 4.05, -15.165], [-5.743, 1.379, -15.194], [-3.409, 2.705, -15.124], [-0.156, 0.201, -13.75], [-8.23, 2.73, -13.653], [-4.841, 2.806, -13.112], [-3.122, 0.178, -13.039], [-6.305, 0.114, -11.966], [-9.36, 5.106, -11.312], [-1.907, 2.609, -10.786], [-5.01, 2.591, -10.565], [-1.617, 0.243, -10.482], [-4.657, 0.726, -10.476], [-7.878, 2.648, -10.441], [-7.914, 0.729, -10.276], [-4.69, 0.069, -8.714], [-4.71, 3.256, -8.73], [-1.576, 5.059, -8.617], [-7.859, 0.053, -8.555], [-7.867, 3.258, -8.6], [-1.582, 3.166, -8.584], [-3.145, 0.582, -7.72], [-6.255, 0.615, -7.713], [-6.27, 2.572, -7.738], [-0.019, 0.578, -7.682], [-3.175, 2.534, -7.718], [-0.004, 2.529, -7.704], [-6.28, 0.02, -5.907], [-6.284, 3.22, -5.914], [-3.149, 0.01, -5.909], [-3.156, 3.21, -5.909], [-9.441, 0.003, -5.886], [-9.434, 3.209, -5.892], [-7.864, 2.55, -4.994], [-7.864, 0.584, -4.994], [-4.718, 2.55, -4.994], [-4.718, 0.584, -4.994], [-1.573, 2.55, -4.994], [-1.573, 0.584, -4.994], [-4.718, 0.012, -3.178], [-4.718, 3.217, -3.178], [-1.573, 0.012, -3.178], [-1.573, 3.217, -3.178], [-7.864, 0.012, -3.178], [-7.864, 3.217, -3.178], [-6.291, 2.55, -2.27], [-6.291, 0.584, -2.27], [-3.145, 2.55, -2.27], [-3.145, 0.584, -2.27], [-9.436, 2.55, -2.27], [-9.436, 0.584, -2.27], [-3.145, 0.012, -0.454], [-3.145, 3.217, -0.454], [-9.436, 0.012, -0.454], [-9.436, 3.217, -0.454], [-6.291, 0.012, -0.454], [-6.291, 3.217, -0.454], [-4.718, 2.55, 0.454], [-4.718, 0.584, 0.454], [-1.573, 2.55, 0.454], [-1.573, 0.584, 0.454], [-7.864, 2.55, 0.454], [-7.864, 0.584, 0.454], [-1.573, 0.012, 2.27], [-1.573, 3.217, 2.27], [-7.864, 0.012, 2.27], [-7.864, 3.217, 2.27], [-4.718, 0.012, 2.27], [-4.718, 3.217, 2.27], [-3.145, 2.55, 3.178], [-3.145, 0.584, 3.178], [-9.436, 2.55, 3.178], [-9.436, 0.584, 3.178], [-6.291, 2.55, 3.178], [-6.291, 0.584, 3.178], [-9.436, 0.012, 4.994], [-9.436, 3.217, 4.994], [-6.291, 0.012, 4.994], [-6.291, 3.217, 4.994], [-3.145, 0.012, 4.994], [-3.145, 3.217, 4.994], [-1.577, 2.554, 5.909], [-1.574, 0.59, 5.895], [-7.862, 2.55, 5.903], [-7.868, 0.588, 5.894], [-4.717, 2.558, 5.916], [-4.715, 0.594, 5.886], [-4.717, 5.12, 7.685], [-1.567, 5.115, 7.705], [-7.88, 5.11, 7.706], [-7.862, 3.216, 7.716], [-1.587, 3.22, 7.733], [-4.716, 3.225, 7.75], [-6.285, 0.599, 8.554], [-3.148, 0.617, 8.59], [-0.017, 0.583, 8.617], [-9.431, 2.542, 8.624], [-6.304, 2.555, 8.665], [-3.148, 2.582, 8.682], [-6.267, 5.096, 10.321], [-3.164, 5.157, 10.361], [0.006, 3.209, 10.416], [-0.003, 5.095, 10.457], [-6.307, 3.211, 10.49], [-3.136, 3.246, 10.575], [-7.839, 0.599, 11.213], [-4.733, 0.539, 11.329], [-1.605, 0.574, 11.394], [-1.488, 2.521, 11.388], [-7.911, 2.561, 11.499], [-4.784, 2.515, 11.55], [-3.148, 4.553, 13.171], [-6.788, 5.143, 13.242], [-8.478, 3.027, 14.028], [-0.538, 0.924, 14.12], [-5.292, 2.73, 14.896], [-0.708, 3.299, 16.088], [-7.727, 1.751, 16.217], [-7.739, 4.414, 16.217], [-2.895, 4.462, 16.214], [-2.874, 1.776, 16.18], [-5.288, 0.36, 16.369], [-0.587, 0.652, 17.864], [-5.292, 3.085, 18.113], [-6.845, 0.611, 18.586], [-2.147, 3.162, 18.525], [-8.444, 3.188, 19.119], [-3.67, 0.567, 19.27], [-5.975, 4.434, 20.953], [-1.312, 1.884, 20.861], [-8.381, 0.617, 20.867], [-3.614, 3.111, 21.041], [-5.977, 1.845, 20.926], [-1.309, 4.414, 20.872], [-8.312, 3.161, 22.588], [-3.482, 0.599, 22.811], [-5.064, 3.172, 23.26], [-0.367, 0.606, 23.136], [-6.606, 0.618, 23.824], [-1.932, 3.151, 24.062]]}}], "notes_on_the_results": {"notes": ["the search could add or remove atoms at the chemical potentials given, as if from a reservoir, and the interface energy includes what that gained; had the two crystals been their only source, with pure elements left over or the alloy's proportions shifted, the same cells would give 0.67 J/m², or less if those elements reacted in turn", "the learned potential has this contact's own cell up to 5% from r²SCAN's, so its choice of cells, and the strain energy that the interface energy rests on, are less sure"]}, "run_times": ["structure search with the learned potential PET-MAD (143 atoms): 638 s on 16 vCPUs (AMD EPYC).", "r²SCAN relaxation in our DFT code (143 atoms): 465 s on 16 vCPUs (AMD EPYC).", "r²SCAN single point in our DFT code (143 atoms): 1,040 s on 16 vCPUs (AMD EPYC)."]}